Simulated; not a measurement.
{"formula": "Zr7O8N4", "space_group": "P-1", "property": "elastic stiffness", "method": {"name": "r²SCAN, from the stresses under strains of about 1% with the atoms relaxed, at 0 K", "program": "dft", "known_error": "In our tests of r²SCAN on semiconductors and insulators without moments, the bulk modulus was typically 6% from the measured one (167 crystals), and the shear modulus 4%, mostly too high (57)."}, "notes": ["The constants are the independent ones, in Voigt's notation, with x along a and y in the plane of a and b.", "The first three moduli are a polycrystal's, as Hill's means of Reuss's and Voigt's bounds, and they give the sound speeds and the Debye temperature. The hydrostatic bulk modulus is a single crystal's, in the limit of zero pressure. The minimum conductivity is Cahill's estimate of what vibrations alone would carry in the same solid fully disordered, at high temperature, and isn't the crystal's.", "An elastically stable crystal can still have unstable vibrations.", "The remaining notes are on the crystal's structure and ground state.", "The gap in r²SCAN is typically 20 to 30% too narrow, by our tests."], "structure": {"cell": {"a": 6.165, "b": 6.221, "c": 6.424, "alpha": 100.48, "beta": 99.8, "gamma": 99.23}, "sites": [["Zr", "1a", 0, 0, 0], ["Zr", "2i", 0.1584, 0.6137, 0.3225], ["Zr", "2i", 0.2797, 0.1271, 0.6182], ["Zr", "2i", 0.3961, 0.6773, 0.8664], ["O", "2i", 0.0558, 0.6726, 0.8906], ["O", "2i", 0.1836, 0.4284, 0.5704], ["O", "2i", 0.3231, 0.0812, 0.951], ["O", "2i", 0.4223, 0.8306, 0.5929], ["N", "2i", 0.0695, 0.9244, 0.317], ["N", "2i", 0.4334, 0.5929, 0.1814]], "relaxed_in": "r²SCAN", "starting_structure": "a calculated one from the Materials Project"}, "values": {"bulk_modulus_GPa": 186, "shear_modulus_GPa": 90.6, "young_modulus_GPa": 234, "poisson_ratio": 0.29, "elastically_stable": true, "elastic_constants_GPa": {"C11": 310, "C12": 135, "C13": 145, "C22": 294, "C23": 129, "C33": 279, "C44": 103, "C55": 110, "C66": 101, "C14": 6.4, "C15": 26.3, "C16": -0.7, "C24": 12.4, "C25": -4.5, "C26": 20.8, "C34": 37.8, "C35": 7.7, "C36": -17.1, "C45": -17.5, "C46": 2.9, "C56": 1.8}, "density_g_per_cm3": 5.84, "hydrostatic_bulk_modulus_GPa": 183, "bulk_modulus_bounds_GPa": [183, 189], "shear_modulus_bounds_GPa": [86.7, 94.5], "universal_anisotropy_index": 0.48, "bulk_over_shear_modulus": 2.05, "young_moduli_along_x_y_z_GPa": [208, 205, 177], "linear_compressibilities_along_x_y_z_per_TPa": [1.52, 1.81, 2.14], "longitudinal_sound_speed_km_per_s": 7.25, "transverse_sound_speed_km_per_s": 3.94, "mean_sound_speed_km_per_s": 4.39, "debye_temperature_K": 567, "minimum_lattice_thermal_conductivity_W_per_m_K": 1.6}, "ground_state": {"method": "r²SCAN", "program": "dft", "energy_above_hull_meV_per_atom": 18, "magnetic_order": "none"}, "run_times": {"this_property": ["r²SCAN relaxation in a fixed cell for the elastic constants, 13 runs (19 atoms, 96 k-points): from 15 s (3 steps) to 28 s (5 steps) on 16 vCPUs (AMD EPYC), summing to 4.5 min."]}}